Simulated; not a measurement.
{"formula": "K6MnS4", "space_group": "P6_3mc", "property": "piezoelectric response", "method": {"name": "r²SCAN+rVV10, from the Berry phases and stresses of strained cells, the Born charges and the vibrations at Γ, at 0 K, with those charges from Berry phases, and with the electronic permittivity in HSE06, in its magnetic order", "program": "dft", "known_error": "In our tests of r²SCAN on three crystals like wurtzite, d₃₃ was 2 to 20% from the measured one, and a soft crystal's coefficients, or those whose electrons' and atoms' parts largely cancel, can be much further off; none of those tests was on a magnet."}, "notes": ["Perturbation theory here doesn't take r²SCAN with spin, so the electronic permittivity, on which k² and g rest in part, is HSE06's. In our tests HSE06's electronic permittivity was 5% below the measured one in MnO, and 7 to 25% below PBEsol+U's in four oxides.", "The coefficients are the independent ones of one domain, in Voigt's notation, with x along a and y in the plane of a and b. e is for a held strain, and d for a free crystal. Both change sign in the inverted crystal.", "The remaining notes are on the crystal's structure and ground state.", "Without a U, the gap in r²SCAN+rVV10 of a compound with moments on an open d shell can be several times too narrow.", "r²SCAN+rVV10 can choose the wrong magnetic order, or give one to a crystal that really has none."], "structure": {"cell": {"a": 9.815, "c": 7.583}, "sites": [["K", "6c", 0.1467, 0.8533, 0], ["K", "6c", 0.4717, 0.5283, 0.3199], ["Mn", "2b", "1/3", "2/3", 0.704], ["S", "2b", "1/3", "2/3", 0.0272], ["S", "6c", 0.196, 0.804, 0.6048]], "relaxed_in": "r²SCAN+rVV10", "starting_structure": "a measured one from the Crystallography Open Database"}, "values": {"largest_longitudinal_e_C_per_m2": 0.37, "largest_longitudinal_d_pC_per_N": 18.1, "largest_shear_d_pC_per_N": 20.0, "size_of_hydrostatic_d_pC_per_N": 4.2, "largest_longitudinal_g_mV_m_per_N": 268, "largest_thickness_coupling_k2_percent": 6.3, "largest_shear_thickness_coupling_k2_percent": 6.9, "largest_clamped_film_e31f_C_per_m2": 0.33, "largest_harvesting_figure_GPa": 1.7, "e_C_per_m2": {"e15": 0.05, "e31": 0.13, "e33": -0.37}, "d_pC_per_N": {"d15": 3.5, "d31": 7.0, "d33": -18.1}, "elastic_constants_GPa": {"C11": 45.9, "C12": 19.9, "C13": 18.0, "C33": 34.1, "C44": 13.5}}, "ground_state": {"method": "r²SCAN+rVV10", "program": "dft", "energy_above_hull_meV_per_atom": 0, "magnetic_order": "antiferromagnetic"}, "notes_on_the_results": {"notes": ["The longitudinal e is largest in size along c, at −0.37 C/m². Of that, −0.12 comes from the electrons with the atoms held, and −0.25 from the atoms' shifts, to which the vibration at 187 cm⁻¹ (73% S and 19% K, by kinetic energy) gives −0.26.", "A plate's most nearly longitudinal thickness vibration has a coupling k² of up to 6.3%, with the plate's normal along c. Along it, the static permittivity with the cell held is 6.7, and the stiffness against stretching is 34 GPa. A shear thickness vibration's k² is up to 6.9%, with the normal along any direction 33° from c. Its motion is along (x, y, z) = (0.78, 0.00, −0.63) if the normal lies between x and z, with an e of 0.22 C/m² in size and a stiffness at zero field of 11.0 GPa. The static permittivity along that normal is 6.6.", "In a film that its substrate holds in the plane, the transverse coefficient e₃₁,f, which is the charge on its faces for a stretch in the plane, is up to 0.33 C/m² in size, with the film's normal along c. With that normal, e₃₁,f is +0.33 C/m² for any stretch in the plane. Of the +0.33, +0.11 comes from the electrons with the atoms held, and +0.22 from the atoms' shifts, to which the vibration at 187 cm⁻¹ (73% S and 19% K, by kinetic energy) gives +0.23. The harvesting figure e₃₁,f²/ε is up to 1.7 GPa, with the normal along c, where the film's relative permittivity is 7.1.", "In size, the largest longitudinal d is 18.1 pC/N, along c. The largest voltage coefficient g of a plate with electrodes on its faces, which is d over the free crystal's permittivity, both along its normal, is 268 mV m/N, along c. The largest shear coefficient of any cut is 20.0 pC/N in size, with the field along any direction 34° from c, and the shear in a plane that contains the field. The hydrostatic coefficient, which is the polarisation that an equal pressure on all sides gives, is 4.2 pC/N in size. For a field along the polar axis, in whichever sense gives the larger result, the least of the three principal strain coefficients is −7.0 pC/N.", "For comparison, the crystal was relaxed again and calculated wholly in PBEsol, with a U of 3.9 eV on Mn, without dispersion forces. Its volume there is 0.2% larger. Its gap on the k-mesh is then 2.05 eV. That gives a largest longitudinal e of 0.32 C/m² and d of 14.3 pC/N. That relaxation, and any run in PBEsol with phonons or Berry phases, count in this record's times, but not in its values."]}, "run_times": {"this_property": ["r²SCAN+rVV10 finite-difference Γ-point phonons with their ground state (22 atoms, 36 k-points, spin-polarised): 6.0 min on 16 vCPUs (AMD EPYC).", "r²SCAN+rVV10 single point with Berry-phase polarisation, 22 runs (22 atoms, spin-polarised): from 13 s (36 k-points) to 1.8 min (80 k-points) on 16 vCPUs, summing to 10 min.", "HSE06 single point (22 atoms, 12 k-points, spin-polarised): 66 s on 16 vCPUs (AMD EPYC).", "HSE06 DFPT permittivity and Born charges with their ground state (22 atoms, 12 k-points, further k-points of its own for the field's response, spin-polarised): 5.1 min on 32 vCPUs (AMD EPYC).", "PBEsol+U single point (22 atoms, 3×3×3 k-mesh, spin-polarised): 29 s on 4 vCPUs (AMD EPYC).", "PBEsol+U single point (22 atoms, 80 k-points, spin-polarised): 17 s on 16 vCPUs (AMD EPYC).", "PBEsol+U relaxation (22 atoms, 3×3×3 k-mesh, spin-polarised, 4 steps): 16 s on 16 vCPUs (AMD EPYC).", "PBEsol+U single point with band energies, 2 runs (22 atoms, 80 k-points, spin-polarised): 27 s (bands at 16 k-points) and 43 s (bands at 51 k-points) on 16 vCPUs (AMD EPYC).", "PBEsol+U DFPT Γ-point phonons, permittivity and Born charges with their ground state (22 atoms, 36 k-points, further k-points of its own for the field's response, spin-polarised): 3.3 min on 16 vCPUs (AMD EPYC).", "PBEsol+U single point with Berry-phase polarisation, 3 runs (22 atoms, 36 k-points, spin-polarised): 33 to 37 s each on 4 vCPUs (AMD EPYC), summing to 1.8 min.", "PBEsol+U single point with Berry-phase polarisation, 2 runs (22 atoms, 36 k-points, spin-polarised): 16 to 17 s each on 16 vCPUs.", "Together these used 9.0 vCPU-hours."]}}